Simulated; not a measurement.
{"formula": "LiTlOsBr6", "space_group": "P-31c", "property": "band gap", "method": {"name": "HSE06, without phonons or spin–orbit coupling", "program": "dft", "known_error": "In our one test on a magnet of a 4d or 5d metal HSE06's gap was about 2 eV wider than the measured one, and in 44 magnetic insulators of 3d metals it missed by 0.7 eV on average."}, "notes": ["Spin–orbit coupling, which is left out, may narrow this gap.", "In our tests on 202 insulators with thallium, it took 0.15 eV off the gap in the median, and up to 1.0.", "HSE06 with spin–orbit coupling isn't set up here for magnets.", "The remaining notes are on the crystal's structure and ground state.", "The ground state's two gaps alone don't show whether spin–orbit coupling has inverted the bands.", "The magnetic orders were compared without spin–orbit coupling, which is strong on Os, and can change which is lowest.", "r²SCAN+rVV10 can choose the wrong magnetic order, or give one to a crystal that really has none."], "values": {"band_gap_eV": 1.49, "gap_type": "indirect", "valence_top_at": "H", "conduction_bottom_at": "L", "least_direct_gap_eV": 1.52, "least_direct_gap_at": "L", "band_gap_with_spin_orbit_eV": null}, "structure": {"cell": {"a": 6.758, "c": 13.608}, "sites": [["Li", "2c", "1/3", "2/3", 0.25], ["Tl", "2b", 0, 0, 0], ["Os", "2d", "2/3", "1/3", 0.25], ["Br", "12i", 0.0205, 0.3847, 0.6425]], "relaxed_in": "r²SCAN+rVV10", "starting_structure": "a calculated one from the Alexandria database"}, "ground_state": {"method": "r²SCAN+rVV10", "program": "dft", "energy_above_hull_meV_per_atom": 64, "band_gap_eV": 0.45, "band_gap_with_spin_orbit_eV": 0.05, "magnetic_order": "antiferromagnetic"}, "run_times": {"this_property": ["HSE06 single point with band energies (18 atoms, 18 k-points, bands at 4 k-points, spin-polarised): 2.8 min on 16 vCPUs (Intel Xeon)."]}}